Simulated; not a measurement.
{"property": "capture of carriers at a defect's level", "host": "α-Al₂O₃", "formula": "Al2O3", "space_group": "R-3c", "defect": "N on a site of O next to an interstitial Cu", "symbol": "N_O–Cu_i", "level": "(+2/+1)", "series": ["Capture at the levels of N_O–Cu_i in α-Al₂O₃", "Capture at the (+2/+1) level of N_O in α-Al₂O₃, alone and with a neighbouring defect", "Capture at the (+2/+1) level of Cu_i in α-Al₂O₃, alone and with a neighbouring defect"], "method": "Every value is calculated by DFT, and not measured, in our plane-wave PAW DFT code. Each is under its method's name: the screened hybrid HSE06; DD-r²SCAN, which is r²SCAN with a share of 1/ε∞ = 0.322 of unscreened exact exchange; the middle-range hybrid HISS; or plain r²SCAN, whose gap is too narrow. The cell has 190 sites, on r²SCAN's lattice, with one mean-value k-point and smooth cutoffs centred on 510 eV (HSE06 and HISS) and 540 eV (DD-r²SCAN and r²SCAN). Each charge's start came from a search of many sites, shapes and spins in r²SCAN and HSE06, on an earlier build. HSE06 relaxed those starts. To find two states that a downhill path joins, one charge's structure is then given the other charge and relaxed. Each method relaxed both states at those spins, and followed each along the line through the minima, with closed shells kept unpolarised. Lower electronic states were searched for at both minima's structures, and not at the other points. The points take a looser SCF tolerance than the default, which moved a test's energy by under 0.2 meV. Where the carrier leaves its orbital on the defect, the difference of the two curves is extended as a straight line. Levels have Kumagai and Oba's correction (Phys. Rev. B 89, 195205), and count from that method's own band edges. The ions beyond the cell are added, as a second vibration that a point charge displaces, to the relaxation energies, Huang–Rhys factors, light, barriers and cross-sections. Cross-sections follow Alkauskas, Yan and Van de Walle (Phys. Rev. B 90, 075202), on each method's anharmonic curves. All take HSE06's electron–phonon coupling with the bands within 26 meV of the edge, uncorrected for the cell's charge, and a point charge's Sommerfeld factor at HSE06's harmonic mean mass. That analysis is by our own code. There is no spin–orbit coupling, dispersion term, vibrational entropy or narrowing of the gap by vibrations.", "lab_check": {"result": "This kind missed most of the marks that were set before it was compared with measurements. Only its levels passed. The figures are HSE06's, mostly for Si, Ge and GaN, and no gate oxide or silicon nitride was checked.", "levels": "Passed in HSE06 and DD-r²SCAN, and missed in the other two. 55 of 57 were found, and missed by 0.13 eV on average (10% of the gap), and by up to 0.67. DD-r²SCAN's missed by 0.13, HISS's by 0.18 and r²SCAN's by 0.28. Differences within a host missed by 0.14 eV, which is 90% of their mean size, though those over 0.2 eV had the right sign in 93% of pairs. The only three in oxides (Ga₂O₃ and ZnO) were all about 0.4 eV too shallow (34 to 71% of their depth). HSE06's gaps of GaN and AlN are 8% too narrow, and the other hybrids' 5 to 16% too wide. Oxides' gaps may be further off.", "relaxation_energies": "Missed. 20 were too large by 0.17 eV on average (53% of the measured mean), as an offset and not a factor, and the other hybrids' were larger still. In GaN about 0.07 eV of that comes from how the measured ones are defined. Changes within a host were good to 28%, and those over 0.1 eV had the right sign in 96% of pairs. Ten phonon energies were 37% too low, largely as they leave out the ions beyond the cell.", "light": "Missed. All 16 energies were too low, by 0.45 eV on average (17%; DD-r²SCAN's missed by 12% and HISS's by 11%) and by up to 1.3 in ZnO, though changes over 0.2 eV within a host all had the right sign. Ten widths in GaN were within 11% on average, but their order was unreliable.", "cross_sections": "Missed badly. 30 of 44 got a value. The 16 that release under three times their relaxation energy were off by a median factor of 10, and by up to 10⁵. The other 14 were off by a median factor of about 6,000, and by up to 10¹⁰ or more, nearly all too low, as were all 7 at attractive centres.", "barriers": "Missed. The cross-sections' own had a value for only 11, which missed by 0.02 eV on average, or as much as their size. Of the 16 classical barriers on the curves, 8 were under 0.1 eV, and the rest were 0.12 to 2.3 eV. So a high barrier or a small cross-section here doesn't show that the real capture is slow."}, "known_error": "A random sample, of 69 levels of 25 defects, was repeated in HSE06 in a cell about twice as large, at one k-point. In gaps over 2 eV the levels moved by 0.3% of the gap on average, the relaxation energies by 1.5% of their mean and the barriers by 5% of theirs. In narrower gaps those were 1.3%, 7% and 27%, the last mostly in a few cases. Cross-sections typically moved under twofold, but at worst by over 10⁵ (in Ge). By the later, fuller set of those repeats, about one in nine distances between the minima, and one in seven Huang–Rhys factors, moved by 10% or more. Searching 26 crossings in all coordinates changed their barriers by about 20% of their mean, and lowered 5 by over 0.1 eV. In a small cell, VASP's HSE06 repeated 172 sums of the two relaxation energies to 0.3% of their mean in the wider gaps, and to 0.5% in the narrower. In one more it ended in another electronic state, and was 55% higher. A barrier that rests on an extended curve is rough. Searching 61 defects again, with three times the random moves, found a lower state at 7 of their 183 stable charges (4%).", "definitions": "Q is the mass-weighted distance along the straight line from the higher charge's minimum (x = 0) to the lower's (x = 1). A charge's relaxation energy is its energy at the other's structure above its own minimum. Its phonon energy is from the cell's curvature along Q about that minimum, and its Huang–Rhys factor counts the phonons in its relaxation. A barrier on the curves is the least classical energy at which the two states meet, with the carrier at its band's edge. Tunnelling or a crossing off the line can make a real activation energy far lower, and a repulsive centre's field adds to it. Marcus's is (released − λ)²/4λ, for the mean relaxation energy λ, where the two are within twofold. A capture is inverted if it releases more than the final charge's relaxation energy. Light's energies are vertical ones, between the level and that band's edge. They're given where they lie in the gap and both charges keep the carrier on the defect, and don't show that it glows. A width is at half height, for a Gaussian. It takes one vibration along the line for all those in the cell, and so is narrower than they would give wherever soft and stiff ones both take part. A cross-section is for direct capture by many phonons alone, into one final structure, and is the coefficient over √(3kT/m), with the density-of-states mass. It leaves out capture through excited or hydrogen-like states, other vibrations, Auger capture and light, so a real one can be far larger. The carrier is taken to be in its band, though many oxides trap holes by themselves. A host's atom between the sites, with an empty site beside it, has sometimes just swung aside by about 1 Å, with its bonds whole. A small v is a vacancy.", "notes_with_values_in_HSE06_unless_they_name_another_method": ["Some of these results are doubtful; see the notes after them."], "band_gap_eV": {"HSE06": 8.11, "DD-r²SCAN": 10.15, "HISS": 9.45, "r²SCAN": 7.15}, "level_above_valence_band_eV": {"HSE06": 1.61, "DD-r²SCAN": 2.61, "HISS": 2.08, "r²SCAN": 1.16}, "distance_between_the_minima_u½Å": {"HSE06": 1.31, "DD-r²SCAN": 1.42, "HISS": 1.45, "r²SCAN": 1.25}, "longest_move_of_an_atom_Å": {"HSE06": 0.12, "DD-r²SCAN": 0.13, "HISS": 0.14, "r²SCAN": 0.11}, "part_of_each_relaxation_energy_from_ions_beyond_the_cell_eV": 0.39, "states": [{"charge": 2, "net_spin_μB": 2, "structure_in_HSE06": "One N lies on a 4-fold site of O, with 4 Al at 1.90 to 2.03 Å and 1 Cu at 1.94 Å. One Cu lies between the sites, with 5 O at 1.92 to 2.01 Å, 1 N at 1.94 Å and 2 Al at 2.26 to 2.28 Å. Those two atoms are 1.94 Å apart.", "relaxation_energy_eV": {"HSE06": 1.2, "DD-r²SCAN": 1.33, "HISS": 1.33, "r²SCAN": 1.09}, "phonon_energy_meV": {"HSE06": 64, "DD-r²SCAN": 63, "HISS": 62, "r²SCAN": 63}, "Huang_Rhys_factor": {"HSE06": 16.0, "DD-r²SCAN": 18.0, "HISS": 19.0, "r²SCAN": 15.0}}, {"charge": 1, "net_spin_μB": 1, "structure_in_HSE06": "One N lies on a 4-fold site of O, with 4 Al at 1.88 to 2.00 Å and 1 Cu at 1.90 Å. One Cu lies between the sites, with 1 N at 1.90 Å, 5 O at 1.96 to 2.05 Å and 2 Al at 2.22 to 2.25 Å. Those two atoms are 1.90 Å apart.", "relaxation_energy_eV": {"HSE06": 1.3, "DD-r²SCAN": 1.44, "HISS": 1.45, "r²SCAN": 1.21}, "phonon_energy_meV": {"HSE06": 66, "DD-r²SCAN": 66, "HISS": 65, "r²SCAN": 66}, "Huang_Rhys_factor": {"HSE06": 17.0, "DD-r²SCAN": 20.0, "HISS": 20.0, "r²SCAN": 16.0}}], "electron_capture": {"reaction": "N_O–Cu_i(+2) + e⁻ → N_O–Cu_i(+1)", "centre": "attractive", "energy_released_eV": {"HSE06": 6.51, "DD-r²SCAN": 7.53, "HISS": 7.36, "r²SCAN": 5.99}, "barrier_rests_on_an_extended_curve_in": "HSE06, DD-r²SCAN, HISS and r²SCAN", "barrier_on_the_curves_eV": {"HSE06": "over 2.5", "DD-r²SCAN": "over 2.5", "HISS": "over 2.5", "r²SCAN": "over 2.5"}, "Marcus's_barrier_eV": {"HSE06": "over 2.5", "DD-r²SCAN": "over 2.5", "HISS": "over 2.5", "r²SCAN": "over 2.5"}, "emitted_light_eV": {"HSE06": 5.21, "DD-r²SCAN": 6.09, "HISS": 5.91, "r²SCAN": 4.78}, "its_width_at_0_K_eV": {"HSE06": 0.77, "DD-r²SCAN": 0.8, "HISS": 0.8, "r²SCAN": 0.75}, "absorbed_light_that_frees_the_carrier_eV": {"HSE06": 7.7, "DD-r²SCAN": 8.86, "HISS": 8.69, "r²SCAN": 7.08}, "doubts_on_the_cross_section": "In HSE06 the capture releases over three times its relaxation energy, where one vibration gives far too little, and other routes usually take over. An attractive centre often captures much faster through its hydrogen-like states.", "direct_multiphonon_cross_section_at_300_K_cm²": {"HSE06": "under 1e-24", "DD-r²SCAN": "under 1e-24", "HISS": "under 1e-24", "r²SCAN": "under 1e-24"}, "in_HSE06": {"coupling_eV_per_u½Å": 0.0047, "coupling_taken_at": "N_O–Cu_i(+1)", "Sommerfeld_factor_at_300_K": 20.0}}, "hole_capture": {"reaction": "N_O–Cu_i(+1) + h⁺ → N_O–Cu_i(+2)", "centre": "repulsive", "energy_released_eV": {"HSE06": 1.61, "DD-r²SCAN": 2.61, "HISS": 2.08, "r²SCAN": 1.16}, "barrier_rests_on_an_extended_curve_in": "r²SCAN", "barrier_on_the_curves_eV": {"HSE06": 0.04, "r²SCAN": 0.0}, "Marcus's_barrier_eV": {"HSE06": 0.03, "DD-r²SCAN": 0.27, "HISS": 0.09, "r²SCAN": 0.0}, "emitted_light_eV": {"HSE06": 0.41, "DD-r²SCAN": 1.29, "HISS": 0.75, "r²SCAN": 0.07}, "its_width_at_0_K_eV": {"DD-r²SCAN": 0.73}, "absorbed_light_that_frees_the_carrier_eV": {"HSE06": 2.91, "DD-r²SCAN": 4.06, "HISS": 3.54, "r²SCAN": 2.37}, "doubts_on_the_cross_section": "With the coupling at N_O–Cu_i(+1) instead, HSE06 gives 2.9e-23 cm².", "direct_multiphonon_cross_section_at_300_K_cm²": {"HSE06": 8.2e-20, "DD-r²SCAN": 4.5e-22, "HISS": 2.2e-20, "r²SCAN": 1.5e-19}, "its_range_among_the_hybrids_in_decades": 2.3, "in_HSE06": {"coupling_eV_per_u½Å": 0.0054, "coupling_taken_at": "N_O–Cu_i(+2)", "Sommerfeld_factor_at_300_K": 0.0013, "coefficient_at_300_K_cm³_per_s": 6.6e-13, "cross_section_cm²": {"150 K": 1.1e-20, "450 K": 2.2e-19}, "its_activation_energy_near_300_K_eV": 0.07}}, "agreement_between_methods": {"the_level_lies": {"in the gap's lower half": "HSE06, DD-r²SCAN, HISS and r²SCAN"}, "the_lower_barrier_on_the_curves_is": {"the hole's": "HSE06, DD-r²SCAN, HISS and r²SCAN"}, "the_electron's_capture_is": {"inverted": "HSE06, DD-r²SCAN, HISS and r²SCAN"}, "the_hole's_capture_is": {"inverted": "HSE06, DD-r²SCAN, HISS and r²SCAN"}, "range_of_λ_among_the_hybrids_as_percent_of_its_mean": 11}, "atoms_in_HSE06": {"orbital_that_takes_the_carrier": "By Löwdin's projections at x = 0.5 and one k-point, which can make like atoms differ, it has 56% on Cu1 (mostly d), 10% on O1 (mostly p), 10% on O4 (mostly p), 10% on O3 (mostly p) and 9% on O2 (mostly p), and 1% on the half of the atoms that is furthest from the defect.", "bonds_and_near_distances_that_change_most_Å_from_+2_to_+1": ["Al8–O1 2.087 → 1.947", "Al6–O4 2.086 → 1.971", "O4–Cu1 1.941 → 2.050", "O1–Cu1 1.924 → 2.033", "O3–Cu1 1.935 → 2.042", "O3–Al7 2.086 → 1.982"], "columns": "atom | place at x = 0, in Å from the defect's middle | move to x = 1, in Å | moments at x = 0 and 1, in μB | Bader charges likewise", "nearest_atoms": ["N1 | -0.38 0.71 -0.55 | 0.04 -0.01 0.03 | 0.37 0.14 | -1.94 -2.16", "Cu1 | 0.38 -0.71 0.55 | 0.01 0.00 0.00 | 0.92 0.63 | 1.22 0.99", "Al1 | -2.08 0.67 0.29 | 0.04 0.00 -0.01 | 0.01 0.01 | 2.57 2.57", "O1 | 1.22 0.62 1.66 | 0.07 0.05 0.08 | 0.13 0.03 | -1.57 -1.66", "O2 | 1.98 -0.78 -0.52 | 0.10 -0.03 -0.05 | 0.12 0.03 | -1.57 -1.66", "O3 | -1.20 -0.69 1.67 | -0.07 0.01 0.06 | 0.12 0.03 | -1.58 -1.66", "O4 | -0.47 -2.09 -0.52 | -0.06 -0.06 -0.05 | 0.12 0.03 | -1.58 -1.66", "Al2 | 0.35 -0.68 -1.71 | 0.00 -0.01 0.04 | 0.01 0.00 | 2.57 2.56", "O5 | 1.14 -2.17 1.69 | -0.02 0.03 -0.04 | 0.04 0.05 | -1.64 -1.63", "Al3 | 0.41 2.04 -1.86 | -0.02 -0.03 0.04 | 0.02 0.01 | 2.58 2.58", "Al4 | 0.33 2.08 0.77 | 0.02 -0.04 0.02 | 0.01 0.00 | 2.58 2.58", "Al5 | 0.39 -0.75 2.82 | -0.01 0.04 -0.03 | 0.00 0.00 | 2.58 2.58", "Al6 | -2.05 -2.11 -1.88 | 0.03 -0.01 0.02 | 0.00 0.00 | 2.59 2.59", "Al7 | -2.02 0.69 3.00 | -0.01 -0.02 -0.02 | 0.00 0.00 | 2.59 2.59", "Al8 | 2.81 0.65 3.01 | -0.03 0.01 -0.02 | 0.01 0.00 | 2.59 2.59"]}, "curves_in_HSE06": {"columns": "x | Q in u½Å | the cell's energy in eV above its own minimum, of N_O–Cu_i(+2) | of N_O–Cu_i(+1). Brackets mark a point that the curve leaves out, as one charge's electrons are changing their state there or before it, and a dash one that wasn't obtained.", "points": ["-1.67 | -2.20 | 2.617 | –", "-1.25 | -1.64 | 1.413 | –", "-0.83 | -1.09 | 0.610 | (2.959)", "-0.41 | -0.54 | 0.146 | 1.818", "0.00 | 0.00 | 0.000 | 0.904", "0.25 | 0.33 | 0.052 | 0.507", "0.50 | 0.66 | 0.205 | 0.225", "0.75 | 0.99 | 0.456 | 0.056", "1.00 | 1.31 | 0.801 | 0.000", "1.40 | 1.83 | 1.532 | 0.140", "1.82 | 2.39 | (2.529) | 0.603", "2.24 | 2.94 | (3.372) | 1.406", "2.68 | 3.52 | – | 2.610"]}, "host_crystal": {"primitive_cell_Å": ["-4.7596 0.0000 0.0000", "2.3798 -4.1219 0.0000", "-2.3798 1.3740 4.3321"], "supercell_matrix": [[-2, -3, -1], [0, 2, -1], [3, 0, -1]], "nearest_image_Å": 12.7, "means_over_directions_in_r²SCAN": {"optical_permittivity": 3.1, "static_permittivity": 10.1, "mean_longitudinal_optical_phonon_meV": 108}, "masses_of_one_band_and_valley_in_HSE06": {"electron": {"density_of_states": 0.38, "harmonic_mean": 0.38}, "hole": {"density_of_states": 2.1, "harmonic_mean": 0.9}}}, "notes_on_the_results": {"notes_with_values_in_HSE06_unless_they_name_another_method": ["In DD-r²SCAN and HISS a second electron changes its orbital between the two states, so a real capture probably passes through an excited state."]}, "run_times": ["HSE06 relaxation and search for lower electronic states in our DFT code, 3 runs (191 atoms): 29 to 33 s each on one H100.", "HSE06 in our DFT code: both charges' relaxations, the points of both curves, and the searches for lower electronic states (191 atoms): 196 s on one H100.", "HSE06 relaxation of the perfect supercell, and band edges in the primitive cell, in our DFT code (190 atoms): 22 s on one H200.", "HSE06 electron–phonon couplings with the band edges in our DFT code (191 atoms): 137 s on one H100.", "DD-r²SCAN in our DFT code: both charges' relaxations, the points of both curves, and the searches for lower electronic states (191 atoms): 363 s on one H100.", "DD-r²SCAN relaxation of the perfect supercell, and band edges in the primitive cell, in our DFT code (190 atoms): 14 s on one H200.", "HISS in our DFT code: both charges' relaxations, the points of both curves, and the searches for lower electronic states (191 atoms): 278 s on one H100.", "HISS relaxation of the perfect supercell, and band edges in the primitive cell, in our DFT code (190 atoms): 28 s on one H200.", "r²SCAN in our DFT code: both charges' relaxations, the points of both curves, and the searches for lower electronic states (191 atoms): 812 s on 32 vCPUs (Intel Xeon 6975P-C).", "r²SCAN relaxation of the perfect supercell, and band edges in the primitive cell, in our DFT code (190 atoms): 12 s on 32 vCPUs (AMD EPYC)."]}